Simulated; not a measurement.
{"formula": "Li2SrPuO6", "space_group": "R-3", "property": "refractive index and optical absorption", "method": {"name": "r²SCAN by independent particles, moved to HSE06's gap, without excitons, local fields, phonons or spin–orbit coupling", "program": "dft", "known_error": "In our tests on 54 crystals with direct gaps over 1.2 eV, it missed the refractive index measured below the gap by 3% on average, while Abbe numbers were about a quarter too high, and absorption near the edge was often only half the measured."}, "notes": ["The onsets share the error of HSE06's gap. In our three tests on gaps that end in an empty f level, HSE06 without spin–orbit coupling lay 0 to 1.1 eV above the measured optical gap.", "Coordinates of k are in the reciprocal axes of the conventional cell.", "The remaining notes are on the crystal's structure and ground state.", "The ground state's two gaps alone don't show whether spin–orbit coupling has inverted the bands.", "Where empty 5f levels set the gap, that in r²SCAN can be far narrower than a hybrid functional's, and we haven't tested it against measurement.", "With spin–orbit coupling a gap in r²SCAN is usually too narrow, unless the bands are inverted, so it needn't be nearer the real one than the gap without."], "caution": "Some of these results are doubtful; see the notes after them.", "structure": {"cell": {"a": 5.284, "c": 16.975}, "sites": [["Li", "6c", 0, 0, 0.1872], ["Sr", "3a", 0, 0, 0], ["Pu", "3b", 0, 0, 0.5], ["O", "18f", 0.0079, 0.313, 0.5633]], "relaxed_in": "r²SCAN", "starting_structure": "a calculated one from the Alexandria database"}, "values": {"refractive_index_at_long_wavelengths": 2.08, "electronic_permittivity": 4.33, "refractive_index_at_589_nm": 2.22, "refractive_index_at_589_nm_by_polarisation": {"across c": 2.27, "along c": 2.11}, "birefringence_at_long_wavelengths": 0.102, "birefringence_at_589_nm": 0.16, "abbe_number": null, "onset_of_direct_absorption_at_1_per_μm_eV": 2.5, "onset_above_band_gap_eV": 0.02, "onset_of_direct_absorption_at_10_per_μm_eV": 3.69, "direct_absorption_at_589_nm_per_μm": 0, "efficiency_of_an_ideal_solar_cell_0.5_μm_thick_by_direct_absorption_percent": 10.6}, "ground_state": {"method": "r²SCAN", "program": "dft", "energy_above_hull_meV_per_atom": 144, "magnetic_order": "none"}, "notes_on_the_results": {"notes": ["Every transition is moved up by 1.87 eV, which makes the least direct gap 2.49 eV, as in HSE06. That is also its band gap, to within 0.02 eV.", "The transition across r²SCAN's least direct gap, at the zone-boundary point k = (0, 0.5, 1), is forbidden or nearly so: its Kane energy 2|p|²/m is under 0.01 eV. No transition at that point up to 3.0 eV higher has a mean Kane energy of 1 eV.", "The polarisations' onsets lie close together: their spread, from where one reaches 1 per μm to where all do, is 0.01 eV.", "Up to 9 eV, the mean ε₂, smoothed by 0.1 eV, has peaks of 0.99 at 2.6 eV, 8.4 at 4.2 eV, 3.2 at 6.3 eV and 12 at 7.4 eV.", "The mean index rises by 0.2839 from 656 to 486 nm, for an Abbe number of 4.3, which doesn't count, since the crystal absorbs at or near those wavelengths.", "Sunlight (AM1.5G) offers 6.5 mA/cm² above the band gap of 2.47 eV, of which a film 500 nm thick on a mirror, with no reflection at its front, absorbs 5.3. With only the radiative loss of a perfect absorber with that gap, a film's efficiency would be 10.6%. That is as uncertain as the absorption near the edge.", "The shift exceeds the gap that it corrects, so the strength of the absorption near the edge is uncertain. If p, d or f levels of Pu form a band edge, spin–orbit coupling mixes them, which can brighten a weak or forbidden transition, though not one that parity forbids. r²SCAN misplaces the f levels of Pu, so the transitions from or to them are unreliable.", "Spin–orbit coupling, which is left out, narrows the least direct gap by 0.38 eV, and may move the onsets by as much. A solar cell's efficiency could be far from this one."]}, "run_times": {"this_property": ["HSE06 single point with band energies (10 atoms, 100 k-points, bands at 4 k-points): 32 s on 16 vCPUs (AMD EPYC).", "r²SCAN single point with independent-particle optics, 2 runs (10 atoms, 245 k-points): 26 s (1 k-point for the optics, 31 empty bands) and 6.9 min (48 empty bands, k·p interpolation between the k-points) on 4 vCPUs (Intel Xeon).", "Together these used 38 vCPU-minutes."]}}